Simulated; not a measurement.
{"formula": "Ca3Rh2As2", "space_group": "Pbcm", "property": "electric field gradients and quadrupole couplings", "method": {"name": "r²SCAN", "program": "dft", "known_error": "In our tests on 74 crystals, 83 quadrupole couplings of various elements lay typically 10% from the measured ones, and within 25% four times in five, though small ones can be far off."}, "notes": ["The gradients are for atoms at rest. Vzz is the tensor's principal value of largest size. A coupling is the size of eQVzz/h, for the isotope's tabulated quadrupole moment Q (Stone, IAEA, INDC(NDS)-0833, 2021). A site's number counts its element's sites in the structure's order."], "caution": "Some of these results are doubtful; see the notes after them.", "values": {"sites": {"Ca1": {"Vzz_1e21_V_per_m2": 2.07, "asymmetry": 0.94, "isotope": "43Ca", "quadrupole_coupling_size_MHz": 2.04, "highest_NQR_line_MHz": 0.396}, "Ca2": {"Vzz_1e21_V_per_m2": 3.19, "asymmetry": 0.97, "isotope": "43Ca", "quadrupole_coupling_size_MHz": 3.14, "highest_NQR_line_MHz": 0.606}, "Rh": {"Vzz_1e21_V_per_m2": 13.5, "asymmetry": 0.39}, "As1": {"Vzz_1e21_V_per_m2": -4.77, "asymmetry": 0.7, "Vzz_axis": "towards a neighbouring Rh", "isotope": "75As", "quadrupole_coupling_size_MHz": 35.9, "highest_NQR_line_MHz": 19.3}, "As2": {"Vzz_1e21_V_per_m2": -5.77, "asymmetry": 0.58, "Vzz_axis": "at 86° to its shortest bond (to Rh)", "isotope": "75As", "quadrupole_coupling_size_MHz": 43.4, "highest_NQR_line_MHz": 22.8}}}, "structure": {"cell": {"a": 5.562, "b": 7.992, "c": 13.234}, "sites": [["Ca", "4d", 0.1341, 0.2501, 0.25], ["Ca", "8e", 0.365, 0.6126, 0.1032], ["Rh", "8e", 0.1319, 0.5258, 0.5863], ["As", "4c", 0.1069, 0.25, 0], ["As", "4d", 0.3546, 0.9001, 0.25]], "relaxed_in": "r²SCAN", "starting_structure": "a calculated one from the Alexandria database"}, "ground_state": {"method": "r²SCAN", "program": "dft", "energy_above_hull_meV_per_atom": 0, "magnetic_order": "none"}, "notes_on_the_results": {"notes": ["By Löwdin's projections, As1's p orbital along the axis of Vzz holds 1.24 electrons, and the two across it 1.27 each on average; As2's p orbital along the axis of Vzz holds 1.42 electrons, and the two across it 1.34 each on average. These counts move charge from anions to cations, so they compare only between sites with like neighbours, and to about 0.03 electron. In our tests an imbalance of under 0.2 electron followed the gradient poorly.", "At Ca1, Ca2 and Rh, a coarser mesh of k-points may change the gradient by up to a quarter, or by 0.04 × 10²¹ V/m² where it is small.", "Where the asymmetry is near 1, Vzz's sign and axis say little."]}, "run_times": {"this_property": ["r²SCAN single point with electric field gradients, 2 runs (28 atoms): 16 s (168 k-points) and 41 s (108 k-points) on 16 vCPUs.", "r²SCAN single point (28 atoms, 150 k-points): 65 s on 16 vCPUs (Intel Xeon).", "Together these used 33 vCPU-minutes."]}}